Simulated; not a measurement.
{"property": "migration barrier of a dopant or an impurity", "host": "InGaZnO4", "host_structure": "ordered crystalline", "guest": "Co", "defect": "interstitial Co", "charge": 2, "unpaired_electrons": 3, "choice_of_charge": "A rough first look in r²SCAN tried the charges +3, +2, +1 and 0, and set aside 0, for which it had no lowest form that held its carriers. This one was taken as the lowest of the rest over part of the gap. It needn't be the stable one at a given Fermi level.", "definition": "The highest point of the lowest path that was found on which the guest can travel without end in at least one direction, counted from the defect's lowest form (a form is a relaxed local minimum), at a fixed charge and spin. As for diffusion in equilibrium, the path needn't pass through that form, though a guest that starts there has to get out of it first. The guest may take a host atom's site while that atom stays beside it (within 3.3 Å for the lowest form, unless the path has a lower one, and about 4.6 Å on the way, or 0.3 Å more in the larger cell). It leaves out the energy to form the defect, and any trapping at others.", "method": "Plane-wave PAW DFT in our DFT code, on the host's r²SCAN lattice, with the supercell fixed and all atoms free. Forms were relaxed from many starts and joined by climbing-image elastic bands, in r²SCAN at 420 eV, in 84 sites with one mean-value k-point. The search then went on from its low forms and hops in 252 sites with one mean-value k-point. In all it took 266 relaxations and 187 bands in r²SCAN. r²SCAN's barrier is from single points on the deciding structures, at 520 eV with 2×2×2 k-points. HSE06's adds to each of those the change from r²SCAN to HSE06 in the 84-site cell, where both relaxed the forms and the bands. HSE06 had no search of its own. The number of unpaired electrons was held, and a path on which it changes could be lower. A charged cell has a uniform background, and no correction, which would nearly cancel in a barrier. There is no zero-point, thermal, spin–orbit or added dispersion term.", "known_errors": "Against measured barriers of interstitials, r²SCAN missed 13 in covalent semiconductors, mostly silicon, by 0.11 eV on average (at worst 0.75 too low); 5 of H, Li and He in TiO₂, SnO₂ and In₂O₃ by 0.42 eV on average (at worst 1.15 too low); and 10 loosely measured ones, most in nitrides, by 0.43 eV on average (at worst 1.15 too low). HSE06 did about as well. None was of a halogen or in HfO₂, ZrO₂ or Al₂O₃, and a measured barrier can include trapping or be along a harder direction. The search can miss a lower form or path. A second one, with other random starts and twice the effort, moved 3 of 97 barriers by over 0.1 eV. VASP, on the same structures, came within 0.02 eV of 18 r²SCAN barriers of closed-shell defects in hosts with a gap, on average, and 0.11 at worst.", "migration_barrier_eV": {"r2SCAN": 0.3, "HSE06": 0.33}, "r2SCAN_barrier_is_for_travel": "along [0 1 0]", "directions": {"about": "These are r²SCAN's as relaxed, and those by extent count from form A. Directions and planes are in the conventional cell, and stand for their equivalents, which together may span more dimensions than one path does. All but the lowest had a lighter search, and so are upper bounds.", "r2SCAN_barriers_by_extent_of_travel_eV": {"along [0 1 0]": 0.3, "within the (0 0 1) plane": 0.7}}, "path": {"about": "Structures and energies here are r²SCAN's as relaxed, before the final single points, and energies count from form A. A letter stands for all of a form's copies by symmetry, and a hop may be taken either way. Up to five of the lowest forms are listed, with those on the path. Other atoms than those named may lie well off their sites.", "forms": {"A": {"r2SCAN_energy_eV": 0.0, "is": "Co between the sites. Nearest to the guest are 4 O at 1.90 to 1.97 Å."}, "B": {"r2SCAN_energy_eV": 0.06, "is": "Co on a site of Zn, with a displaced Zn atom 2.6 Å from it. Nearest to the guest are 5 O at 1.94 to 2.19 Å."}, "C": {"r2SCAN_energy_eV": 0.14, "is": "Co between the sites. Nearest to the guest are 4 O at 1.83 to 1.95 Å."}, "D": {"r2SCAN_energy_eV": 0.19, "is": "Co between the sites. Nearest to the guest are 6 O at 2.06 to 2.10 Å and 4 Ga at 2.57 Å."}, "E": {"r2SCAN_energy_eV": 0.2, "is": "Co between the sites. Nearest to the guest are 4 O at 1.91 to 2.09 Å."}, "F": {"r2SCAN_energy_eV": 0.23, "is": "Co between the sites. Nearest to the guest are 6 O at 2.00 to 2.40 Å and 1 Zn at 2.46 Å."}}, "hops": [{"hop": 1, "between": ["A", "E"], "largest_moves": "Co by 1.5 Å", "r2SCAN_energies_along_it_eV": [0.0, 0.03, 0.18, 0.3, 0.2], "is_the_highest": true, "its_moments_or_occupations_change_on_the_way": true}, {"hop": 2, "between": ["F", "E"], "largest_moves": "Co by 0.6 Å and In by 0.5 Å", "r2SCAN_energies_along_it_eV": [0.23, 0.28, 0.27, 0.22, 0.2]}], "a_sequence_of_hops_that_repeats": [1, 2, 2, 1], "at_the_highest_saddle": "Nearest to the guest are 3 O at 1.86 to 1.95 Å."}, "other_spins_with_energies_over_this_lowest_form": [{"unpaired_electrons": 1, "lowest_form_eV": {"r2SCAN": 0.12, "HSE06": 0.44}, "top_of_its_path_eV": {"r2SCAN": 0.79, "HSE06": 1.07}}], "r2SCAN_as_relaxed_by_sites_in_the_supercell_eV": {"84": 0.32, "252": 0.3, "84, for the larger cell's form and saddle": 0.31}, "structures": {"about": "The cells are the host's r²SCAN ones. The atoms are those within 4.5 Å of the guest, in Å from it, as r²SCAN relaxed them. The saddle needn't lie beside the lowest form.", "space_group": "P2/m (10)", "conventional_cell_ang": [[5.758, 0.0, 0.0], [0.0, 3.296, 0.0], [-2.003, 0.0, 8.598]], "supercell_ang": [[7.76, 9.887, -8.598], [7.76, -9.887, -8.598], [-9.513, 9.887, -8.598]], "lowest_form": ["Co 0.00 0.00 0.00", "O -0.93 -1.62 0.37", "O -0.92 1.63 0.38", "O 0.18 0.02 -1.92", "O 1.96 0.01 0.22", "In 0.02 0.02 2.46", "Zn -0.95 -1.75 -1.73", "Zn -0.95 1.77 -1.72", "Ga 2.10 0.02 -1.79", "O 1.08 -1.74 2.53", "O 1.09 1.78 2.53", "O -2.04 0.01 2.63", "In 0.05 -3.29 1.40", "In -2.86 -1.64 1.39", "In -2.86 1.67 1.39", "In 0.05 3.32 1.40", "In 2.93 -1.63 1.39", "In 2.93 1.67 1.39", "O -3.77 0.01 0.28", "O -2.89 -1.64 -1.85", "O 1.96 -3.26 0.28", "O -2.89 1.67 -1.85", "O 1.97 3.29 0.28", "O 0.15 -3.31 -1.97", "O 2.93 -1.65 -1.88", "O 2.94 1.68 -1.88", "O 0.14 3.34 -1.96", "Ga -3.80 0.02 -1.66", "Ga 2.00 -3.29 -1.66", "Ga 0.13 0.02 -4.19", "Ga 2.00 3.32 -1.67", "O -0.78 -1.62 -3.89", "O 1.97 0.02 -3.81", "O -0.78 1.65 -3.89"], "highest_saddle": ["Co 0.00 0.00 0.00", "O -1.59 0.92 0.29", "O 1.65 -0.89 0.16", "O -0.34 -0.78 -1.75", "O 0.42 0.70 2.30", "In -0.69 -1.11 2.18", "Zn -1.58 0.88 -1.83", "Ga 1.58 -0.92 -1.89", "O 1.32 2.26 0.21", "O -1.43 -2.39 0.50", "In -0.57 2.47 1.44", "In 2.44 0.76 1.43", "O 2.38 0.77 -1.99", "O -0.44 2.44 -2.06", "Zn -1.42 -2.48 -1.53", "Ga 1.42 2.40 -1.74", "O 0.58 -2.71 2.48", "In 2.40 -2.56 1.36", "In -3.47 0.78 1.33", "O -2.72 -0.86 2.57", "O 2.39 -2.58 -1.96", "O -3.50 0.78 -1.92", "O 1.37 -0.90 -3.87", "O -1.35 0.74 -3.95", "O 3.33 -0.91 2.51", "O -2.49 2.39 2.50", "O -1.51 4.08 0.37", "O 4.29 0.77 0.36", "O 1.42 -4.17 0.22", "Ga -0.44 -0.87 -4.31", "In -0.50 -4.20 1.33", "O -4.38 -0.88 0.22", "In -3.45 -2.54 1.32", "Zn 0.42 0.77 4.40"]}, "warnings_in_any_run_including_those_set_aside": {"cutoff_below_recommended": "The cutoff of 420 eV is below the recommended 500 eV.", "changed_orbitals": "An atom's p, d or f electrons moved to other orbitals or atoms between two SCF runs.", "changed_spin": "The magnetic moment of an atom or the cell changed by 0.3 Bohr magnetons between two SCF runs.", "neb_electronic_states": "The barrier may be based on energies from two different electronic states.", "neb_end_point": "The last end point is at least 0.139 eV higher than another geometry on the same side of the energy maximum, so the barrier from this end point is underestimated.", "barrier_in_doubt": "The path is highest at an end point, so it has no barrier, to the accuracy of force_tolerance."}, "run_times": ["a first look at one charge, with several r²SCAN relaxations side by side, in our DFT code (85 atoms): 555 s on 16 vCPUs (AMD EPYC).", "a stretch of the search, which is many r²SCAN relaxations and elastic bands, in our DFT code, 11 runs (85 atoms): 1,032 to 7,182 s each on 16 vCPUs (AMD EPYC, Intel Xeon).", "r²SCAN single point, in our DFT code, 6 runs (85 atoms): 17 to 30 s each on 16 vCPUs (AMD EPYC).", "a stretch of the search, which is many r²SCAN relaxations and elastic bands, in our DFT code, 7 runs (253 atoms): 1,954 to 12,604 s each on 32 vCPUs (AMD EPYC).", "r²SCAN single point, at the higher cutoff and on the finer mesh, in our DFT code, 9 runs (253 atoms): 629 to 1,463 s each on 16 vCPUs (AMD EPYC, Intel Xeon).", "relaxations in r²SCAN and then in HSE06, in our DFT code, 5 runs (85 atoms): 320 to 435 s each on 16 vCPUs (AMD EPYC, Intel Xeon).", "elastic bands in r²SCAN and then in HSE06, with their ends' relaxations, in our DFT code, 4 runs (85 atoms): 1,176 to 8,441 s each on 16 vCPUs (AMD EPYC, Intel Xeon).", "HSE06 single point, in our DFT code, 2 runs (85 atoms): 265 to 430 s each on 16 vCPUs (AMD EPYC, Intel Xeon)."]}